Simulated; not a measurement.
{"formula": "C8H8Ag2N6O7S", "space_group": "Cc", "property": "relaxed structure and formation energy", "method": {"name": "r²SCAN+rVV10", "program": "dft", "known_error": "On molecular and organic crystals with hydrogen in our tests, none with a Hubbard U, it put 14 formation energies 0.1 eV per atom below their measured enthalpies, and made volumes 5% too small, on average. Its competing phases and elements may have used any of our builds. Put on one zero, their energies agreed within 0.13 meV per atom in nine of ten, but about one magnetic run in fifty ended in another state."}, "notes": ["The hull is built from a list of measured and predicted phases of these elements, in the same method. Most of those were relaxed by a learned potential and then loosely by DFT, which in a few left the potential's cell as it was.", "In our tests the cohesive energies of 22 transition metals missed by 0.4 eV per atom on average, and a compound carries its elements' errors in proportion.", "The formation energy leaves out zero-point energy, which matters with so much hydrogen.", "An organic compound can lie far above the hull and still keep, since its bonds change only over high barriers.", "The groups are judged by their atoms' distances, and leave out bonds to metals.", "A label such as Ag1 counts that element's sites, in the structure's order.", "The formation energy is relative to fcc Ag, graphite, O₂ molecules, N₂ molecules, H₂ molecules and orthorhombic S₈.", "Our list of phases has no other structure of this formula, so none was compared.", "r²SCAN+rVV10 puts Cu's and Ag's filled d levels too high, so such a compound's gap is typically 0.6 to 1.1 eV too narrow, and can close."], "values": {"formation_energy_eV_per_atom": -0.151, "energy_above_hull_meV_per_atom": 498, "cohesive_energy_eV_per_atom": 4.48, "band_gap_eV": 2.07, "gap_is_direct": true, "least_direct_gap_eV": 2.07, "density_g_per_cm3": 2.58, "volume_Å3_per_atom": 11.01, "magnetic_order": "none", "covalent_groups_of_non_metals_per_formula_unit": {"C8H6N4S": 1, "NO3": 2, "H2O": 1}, "dimensions_of_bonding": 2, "is_polar": true, "nearest_neighbours_Å": {"O–H": 0.97, "C–H": 1.08, "O–N": 1.24, "C–N": 1.33, "C–S": 1.76, "Ag–N": 2.18}, "neighbours": {"Ag1": "1 N at 2.18 Å and 6 O (1 at 2.27 and 5 at 2.58 to 2.97 Å) [2 more N at 2.85 to 3.06 Å]", "Ag2": "3 N (1 at 2.24, 1 at 2.27 and 1 at 2.35 Å), 1 O at 2.37 Å and 1 S at 3.11 Å [1 more S at 3.33 Å]", "C1, C2, C5, C6, C7 and C8": "1 H at 1.08 Å, 1 N at 1.33 to 1.34 Å and 1 C at 1.38 to 1.40 Å (N–C–C 120 to 122°)", "C3 and C4": "1 N at 1.33 to 1.34 Å, 1 C at 1.39 to 1.40 Å (N–C–C 121 to 122°) and 1 S at 1.76 Å", "O1 and O2": "1 N at 1.24 to 1.25 Å", "O3 and O4": "1 N at 1.24 to 1.25 Å and 1 Ag at 2.68 to 2.72 Å (N–O–Ag 85 to 93°)", "O5": "2 H at 0.97 and 0.98 Å (106° apart) and 1 Ag at 2.37 Å", "O6": "1 N at 1.27 Å and 2 Ag at 2.27 and 2.97 Å", "O7": "1 N at 1.28 Å and 2 Ag at 2.58 and 2.88 Å", "N1 and N3": "3 O at 1.24 to 1.28 Å", "N2, N4, N5 and N6": "2 C at 1.33 to 1.34 Å (117 to 118° apart) and 1 Ag at 2.18 to 2.35 Å", "H1, H2, H3, H6, H7 and H8": "1 C at 1.08 Å", "H4 and H5": "1 O at 0.97 to 0.98 Å, facing 1 O at 1.78 to 1.90 Å (O–H···O 163 to 173°)", "S": "2 C at 1.76 Å (102° apart) and 1 Ag at 3.11 Å"}, "shortest_distances_of_other_pairs_Å": {"Ag–C": 3.07, "Ag–Ag": 3.83}, "lowest_mixture_of_other_formulas": [{"formula": "C3H3O3N3", "space_group": "C2/c", "share_of_atoms": 0.688, "formation_energy_eV_per_atom": -0.711, "structure_is_from": "the Materials Project"}, {"formula": "NH4HCO3", "space_group": "Pccn", "share_of_atoms": 0.156, "formation_energy_eV_per_atom": -0.965, "structure_is_from": "the Materials Project"}, {"formula": "Ag2S", "space_group": "P2_1/c", "share_of_atoms": 0.094, "formation_energy_eV_per_atom": -0.107, "structure_is_from": "the Materials Project"}, {"formula": "C", "share_of_atoms": 0.062}], "energy_above_that_mixture_meV_per_atom": 498}, "structure": {"cell": {"a": 8.488, "b": 22.544, "c": 7.637, "beta": 105.38}, "sites": [["Ag", "4a", 0, 0.0062, 0], ["Ag", "4a", 0.0455, 0.3281, 0.6696], ["C", "4a", 0.1945, 0.1048, 0.6722], ["C", "4a", 0.2502, 0.3059, 0.3722], ["C", "4a", 0.3051, 0.137, 0.805], ["C", "4a", 0.3102, 0.2352, 0.5929], ["C", "4a", 0.3001, 0.0188, 0.817], ["C", "4a", 0.3412, 0.2759, 0.2746], ["C", "4a", 0.4011, 0.2042, 0.495], ["C", "4a", 0.4062, 0.0515, 0.952], ["O", "4a", 0.0527, 0.1731, 0.2805], ["O", "4a", 0.0926, 0.4322, 0.1321], ["O", "4a", 0.1433, 0.1129, 0.1071], ["O", "4a", 0.1807, 0.5012, 0.3341], ["O", "4a", 0.254, 0.3634, 0.92], ["O", "4a", 0.3529, 0.4419, 0.2573], ["O", "4a", 0.4492, 0.4155, 0.7259], ["N", "4a", 0.0498, 0.1245, 0.204], ["N", "4a", 0.1949, 0.0456, 0.6775], ["N", "4a", 0.2069, 0.4589, 0.2411], ["N", "4a", 0.2335, 0.2855, 0.5301], ["N", "4a", 0.4148, 0.2246, 0.3364], ["N", "4a", 0.4105, 0.1105, 0.9445], ["H", "4a", -0.011, 0.47, 0.5668], ["H", "4a", 0.1052, 0.1266, 0.5631], ["H", "4a", 0.1887, 0.3471, 0.3222], ["H", "4a", 0.212, 0.3934, 0.9873], ["H", "4a", 0.3255, 0.3842, 0.8582], ["H", "4a", 0.3006, 0.0293, 0.319], ["H", "4a", 0.3538, 0.2932, 0.1466], ["H", "4a", 0.463, 0.1629, 0.5442], ["S", "4a", 0.3005, 0.2152, 0.8129]], "relaxed_in": "r²SCAN+rVV10", "before_relaxation": {"source": "a measured one from the Crystallography Open Database", "space_group": "Cc", "cell": {"a": 8.947, "b": 23.697, "c": 7.386, "beta": 108.4}, "sites": [["Ag", "4a", 0, 0.007, 0], ["Ag", "4a", 0.054, 0.3211, 0.6785], ["C", "4a", 0.191, 0.1009, 0.6754], ["C", "4a", 0.255, 0.3009, 0.3734], ["C", "4a", 0.2981, 0.135, 0.8051], ["C", "4a", 0.3002, 0.2307, 0.5928], ["C", "4a", 0.3215, 0.0228, 0.8214], ["C", "4a", 0.3453, 0.2742, 0.2831], ["C", "4a", 0.3933, 0.2033, 0.502], ["C", "4a", 0.4287, 0.0569, 0.9528], ["O", "4a", 0.0612, 0.1716, 0.2429], ["O", "4a", 0.0955, 0.4291, 0.1208], ["O", "4a", 0.163, 0.1053, 0.116], ["O", "4a", 0.2063, 0.4941, 0.3251], ["O", "4a", 0.2803, 0.3596, 0.9047], ["O", "4a", 0.3501, 0.4368, 0.2284], ["O", "4a", 0.4646, 0.4126, 0.7098], ["N", "4a", 0.0639, 0.1223, 0.188], ["N", "4a", 0.2002, 0.0452, 0.6827], ["N", "4a", 0.2157, 0.4536, 0.2258], ["N", "4a", 0.2273, 0.2792, 0.5276], ["N", "4a", 0.4153, 0.2246, 0.3451], ["N", "4a", 0.4182, 0.113, 0.945], ["H", "4a", 0.01, 0.4599, 0.5488], ["H", "4a", 0.1096, 0.1177, 0.5795], ["H", "4a", 0.2107, 0.3356, 0.3268], ["H", "4a", 0.2404, 0.3803, 0.9801], ["H", "4a", 0.313, 0.3893, 0.8551], ["H", "4a", 0.3339, 0.0162, 0.3294], ["H", "4a", 0.3591, 0.2906, 0.1752], ["H", "4a", 0.4414, 0.1694, 0.5513], ["S", "4a", 0.2732, 0.2088, 0.8098]]}}, "measured": ["Measured at an unlisted temperature: a = 8.947 Å, b = 23.697 Å, c = 7.386 Å and β = 108.40° (Wan et al., CrystEngComm, 2014; COD 7214174). The relaxed volume is 5.2% smaller. In the measured cell, the relaxed fractional coordinates put the farthest atom 0.39 Å from its measured place."], "notes_on_the_results": {"notes": ["DFT reaches this structure both by itself and after a learned potential has taken the relaxation's first steps. No distortion of lower symmetry was looked for, except any that an order of spins or orbitals brings, so the crystal may be unstable against one.", "Its volume ends 5% smaller than in the measured structure from which it began. The calculation leaves out thermal and zero-point expansion.", "Through its 6 O, Ag1 shares edges with 2 Ag and 2 N, and corners with 2 N. Through its 1 O and 1 S, Ag2 shares no corner. Through their 3 O, N1 and N3 each share an edge with 1 Ag, and a corner with 1 Ag. That count leaves out C.", "The strongest bonds, judged by their lengths, form layers, and the shortest contact between those is O–H at 1.78 Å. Between atoms other than H it is O–O at 2.76 Å.", "No moments survive from a start with parallel spins.", "The band gap is direct, at a point near k = (0.35, 1, −0.44). Here k is in the reciprocal axes of the conventional cell."]}, "run_times": {"relaxation_and_ground_state": ["The learned potential PET-MAD, first guess at the structure, which DFT may not use (64 atoms): 75 s on 4 vCPUs (AMD EPYC).", "r²SCAN+rVV10 single point, 2 runs (64 atoms, 15 k-points, spin-polarised): 28 to 30 s each on 16 vCPUs (AMD EPYC).", "r²SCAN+rVV10 relaxation, 3 runs (64 atoms): from 38 s (12 k-points, 10 steps) to 65 s (15 k-points, 13 steps) on 16 vCPUs (AMD EPYC), summing to 2.4 min.", "r²SCAN+rVV10 single point with band energies, 3 runs (64 atoms, 15 k-points): from 38 s (bands at 15 k-points) to 59 s (bands at 59 k-points) on 16 vCPUs (AMD EPYC), summing to 2.4 min.", "Together these used 97 vCPU-minutes."]}}